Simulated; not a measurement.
{"material": "La3Os", "space_group": "Pnma (62)", "method": "Plane-wave PAW DFT in our DFT code, on a perfect, fully ordered crystal, which may really be disordered, or stable only at another pressure or temperature. The main method, r²SCAN, relaxed it at 0 K within its space group, and searched its primitive cell for a lower electronic or magnetic state. Its Fermi surface is in r²SCAN, PBEsol, LAK (the meta-GGA of Lebeda, Aschebrock and Kümmel), HSE06 and r²SCAN with spin–orbit coupling, all from that structure and any moments, with no further search. Spin–orbit coupling is left out unless it's named. The interpolated bands were cut into sheets at a row of energies, for a thermal mean at 295 K, and Chambers's formula was summed over the electrons' semiclassical orbits on them, without magnetic breakdown. Except in any section on phonons, the scattering isn't calculated. Every state is assumed to have either the same mean free path λ or the same relaxation time, whose size then cancels from the weak-field Hall coefficient. In r²SCAN, PBEsol, LAK, HSE06 and r²SCAN with spin–orbit coupling the sheets are the program's coarser ones, since the run with the usual ones failed. The Hall tensors for assumed scattering in r²SCAN, PBEsol, LAK, HSE06 and r²SCAN with spin–orbit coupling, at 295 K, and any bands' parts of them, come instead from further runs, in which our own code summed the weak-field limit of Chambers's formula over the sheets' triangles, with no orbits. Those sheets were cut at the usual accuracy. In LAK that sum took a denser row of energies, since its terms change sharply with energy.", "definitions": "The Hall tensor R is that of E = (R B) × J, and is negative for electrons. Its mean is a third of its trace. The Hall density is 1/|eR|, from that mean, and counts the carriers only for a single round pocket. ρλ is the resistivity times an equal path, and its mean is that of the mean conductivity. The Hall mobility is the size of the mean R over the mean resistivity, so in an anisotropic metal it mixes directions. It's left out where the anisotropy is extreme, or puts it above the mobility for every choice of axes. The ballistic conductance is per area of the named plane. x lies along a, y in the plane of a and b, and z at right angles to both.", "tests": "Our tests, as shares of a Hall tensor's largest component (or of 0.5e-10 m³/C, if that is more), for assumed scattering: in the main method, finer meshes and sheets moved about 4,000 metals' tensors at 0 K by a median 0.3%, about one in 100 by over 10%, and the worst by 56%. Our own sum over the triangles stands in for the orbits where the usual sheets failed, where ρλ differs over tenfold between directions, or where the tensors at 0 and 295 K lie very far apart. In PBEsol, VASP with BoltzTraP2 repeated 131 cells of up to 8 atoms within a median 2.5% for equal paths and 5% for equal times, though a tenth were over about 20% off, and the worst 73%. The finer settings moved the mean transverse magnetoresistance at 100 T nm by a median 0.3% of itself and up to 20%, where it's over 0.001%. HSE06's k-mesh is twice as coarse as the others', and neither it nor the phonons' meshes were tested.", "lab_check": "Our Hall coefficients missed their lab check, which was fixed beforehand for equal paths. In 15 nonmagnetic compounds at room temperature, two of them silicides and none an aluminide, the main method's differed from the measured ones by a median 59%, with one sign wrong, and 5 of 14 elements' signs were wrong too. For equal times the compounds' differed by 57%, with no sign wrong. With the phonons' own scattering they differed by 39%, with no sign wrong, in the 14 that gave a value. Most of the measurements are of films or were read off figures, and three doubtful ones were left out. Other studies of three of our worst misses, which we looked for only afterwards, differ from those used by up to tenfold and lie nearer to ours, so these figures may overstate our errors up to twofold.", "series": ["The La–Os system: Hall coefficients", "Crystals in Pnma with 4 Os and 4+8 X in the primitive cell: Hall coefficients"], "doubts": ["Some of these results are doubtful; see the notes after them."], "with_the_phonons'_scattering": "Its phonons weren't calculated, so its stability is unchecked too.", "Hall_coefficient_at_295_K_for_assumed_scattering_1e-10_m3_C": {"r²SCAN": {"equal_mean_free_paths": {"field along a": -4.96, "field along b": -4.04, "field along c": -3.57, "mean": -4.19}, "equal_relaxation_times": {"field along a": -1.47, "field along b": -1.87, "field along c": -22.4, "mean": -8.58}}, "PBEsol": {"equal_mean_free_paths": {"field along a": -6.78, "field along b": -5.75, "field along c": -5.74, "mean": -6.09}, "equal_relaxation_times": {"field along a": -4.48, "field along b": -5.93, "field along c": -21.1, "mean": -10.5}}, "LAK": {"equal_mean_free_paths": {"field along a": -1.18, "field along b": -0.761, "field along c": -1.98, "mean": -1.31}, "equal_relaxation_times": {"field along a": 0.822, "field along b": 2.35, "field along c": -19.2, "mean": -5.35}}, "HSE06": {"equal_mean_free_paths": {"field along a": -1.75, "field along b": -6.7, "field along c": -0.942, "mean": -3.13}, "equal_relaxation_times": {"field along a": -1.23, "field along b": -1.54, "field along c": -11.4, "mean": -4.72}}, "r²SCAN with spin–orbit coupling": {"equal_mean_free_paths": {"field along a": -8.54, "field along b": -2.12, "field along c": -5.12, "mean": -5.26}, "equal_relaxation_times": {"field along a": -6.43, "field along b": 1.2, "field along c": -38.5, "mean": -14.6}}}, "its_mean_for_equal_paths": {"sign": "All 5 methods with a value have it negative, though they share that assumption.", "range_across_methods_1e-10_m3_C": 4.78, "as_percent_of_their_mean_size": 120.0}, "from_that_mean": {"r²SCAN": {"sign": "as of electrons", "Hall_density_1e22_per_cm3": 1.49, "Hall_density_per_atom": 0.467, "Hall_mobility_for_each_nm_of_path_cm2_V_s": 1.26}, "PBEsol": {"sign": "as of electrons", "Hall_density_1e22_per_cm3": 1.02, "Hall_density_per_atom": 0.322, "Hall_mobility_for_each_nm_of_path_cm2_V_s": 2.01}, "LAK": {"sign": "as of electrons", "Hall_density_1e22_per_cm3": 4.77, "Hall_density_per_atom": 1.5, "Hall_mobility_for_each_nm_of_path_cm2_V_s": 0.373}, "HSE06": {"sign": "as of electrons", "Hall_density_1e22_per_cm3": 1.99, "Hall_density_per_atom": 0.626, "Hall_mobility_for_each_nm_of_path_cm2_V_s": 0.923}, "r²SCAN with spin–orbit coupling": {"sign": "as of electrons", "Hall_density_1e22_per_cm3": 1.19, "Hall_density_per_atom": 0.372, "Hall_mobility_for_each_nm_of_path_cm2_V_s": 1.14}}, "by_band_in_r²SCAN_for_equal_paths": {"about": "The bands near the Fermi level, upwards in energy, but for those with next to no part. Two that a screw axis sticks together on a face of the zone count as one.", "bands": [{"percent_of_the_conductivity": 0.2, "part_of_the_mean_Hall_coefficient_1e-10_m3_C": 0.152}, {"percent_of_the_conductivity": 48.5, "part_of_the_mean_Hall_coefficient_1e-10_m3_C": 14.1}, {"percent_of_the_conductivity": 50.8, "part_of_the_mean_Hall_coefficient_1e-10_m3_C": -17.8}, {"percent_of_the_conductivity": 0.6, "part_of_the_mean_Hall_coefficient_1e-10_m3_C": -0.568}]}, "magnetoresistance": {"about": "The rise of the resistivity in a field, in % and to no finer than 0.001, for equal paths. It depends only on the field times the path. A mean is over fields and currents along x, y and z. These values have no lab check.", "transverse_mean": {"r²SCAN": {"100 T nm": 7.3, "1000 T nm": 130.0}, "PBEsol": {"100 T nm": 7.1, "1000 T nm": 120.0}, "LAK": {"100 T nm": 7.1, "1000 T nm": 140.0}, "HSE06": {"100 T nm": 7.2, "1000 T nm": 130.0}, "r²SCAN with spin–orbit coupling": {"100 T nm": 5.8, "1000 T nm": 120.0}}, "longitudinal_mean": {"r²SCAN": {"100 T nm": 3.8, "1000 T nm": 41.0}, "PBEsol": {"100 T nm": 3.6, "1000 T nm": 39.0}, "LAK": {"100 T nm": 3.7, "1000 T nm": 43.0}, "HSE06": {"100 T nm": 3.5, "1000 T nm": 39.0}, "r²SCAN with spin–orbit coupling": {"100 T nm": 2.0, "1000 T nm": 26.0}}, "in_r²SCAN_at_100_T_nm": {"field along x": {"current along x": 4.3, "current along y": 5.1, "current along z": 9.2}, "field along y": {"current along x": 7.9, "current along y": 2.7, "current along z": 8.3}, "field along z": {"current along x": 7.4, "current along y": 6.2, "current along z": 4.3}}}, "Fermi_surface": {"r²SCAN": {"rho_lambda_1e-16_ohm_m2": {"along a": 35.4, "along b": 27.9, "along c": 38.6, "mean": 33.3}, "mean_speed_1e5_m_s": 1.94, "ballistic_conductance_1e15_S_m2": {"(001)": 0.197, "(100)": 0.213, "(010)": 0.245, "(110)": 0.23, "(101)": 0.211, "(011)": 0.224, "(111)": 0.222}}, "PBEsol": {"rho_lambda_1e-16_ohm_m2": {"along a": 33.8, "along b": 27.1, "along c": 30.9, "mean": 30.4}, "mean_speed_1e5_m_s": 1.95, "ballistic_conductance_1e15_S_m2": {"(001)": 0.233, "(100)": 0.224, "(010)": 0.258, "(110)": 0.243, "(101)": 0.242, "(011)": 0.252, "(111)": 0.248}}, "LAK": {"rho_lambda_1e-16_ohm_m2": {"along a": 36.3, "along b": 28.5, "along c": 43.8, "mean": 35.1}, "mean_speed_1e5_m_s": 1.94, "ballistic_conductance_1e15_S_m2": {"(001)": 0.18, "(100)": 0.209, "(010)": 0.239, "(110)": 0.222, "(101)": 0.196, "(011)": 0.209, "(111)": 0.209}}, "HSE06": {"rho_lambda_1e-16_ohm_m2": {"along a": 33.7, "along b": 28.3, "along c": 42.7, "mean": 33.9}, "mean_speed_1e5_m_s": 2.34, "ballistic_conductance_1e15_S_m2": {"(001)": 0.18, "(100)": 0.222, "(010)": 0.24, "(110)": 0.228, "(101)": 0.208, "(011)": 0.214, "(111)": 0.218}}, "r²SCAN with spin–orbit coupling": {"rho_lambda_1e-16_ohm_m2": {"along a": 48.3, "along b": 36.3, "along c": 60.1, "mean": 46.2}, "mean_speed_1e5_m_s": 1.67, "ballistic_conductance_1e15_S_m2": {"(001)": 0.13, "(100)": 0.152, "(010)": 0.182, "(110)": 0.17, "(101)": 0.148, "(011)": 0.158, "(111)": 0.159}}}, "at_0_K": {"Hall_coefficient_1e-10_m3_C": {"r²SCAN": {"equal_mean_free_paths": {"field along a": -2.23, "field along b": -3.09, "field along c": -1.99, "mean": -2.43}, "equal_relaxation_times": {"field along a": 7.12, "field along b": -3.09, "field along c": -25.2, "mean": -7.05}}, "r²SCAN with spin–orbit coupling": {"equal_mean_free_paths": {"field along a": -15.4, "field along b": -8.77, "field along c": -2.05, "mean": -8.73}, "equal_relaxation_times": {"field along a": -3.5, "field along b": 3.37, "field along c": -47.7, "mean": -15.9}}}, "largest_change_of_a_component_with_finer_meshes_and_sheets_in_r²SCAN": {"equal_mean_free_paths": {"1e-10_m3_C": 0.015, "percent_of_the_largest_component": 0.5}, "equal_relaxation_times": {"1e-10_m3_C": 0.09, "percent_of_the_largest_component": 0.4}}}, "copper_calculated_likewise": {"Hall_coefficient_at_295_K_1e-10_m3_C": {"with_the_phonons'_scattering": {"r²SCAN": -0.399, "PBEsol": -0.389, "RPBE": -0.477}, "equal_mean_free_paths": {"r²SCAN": -0.357, "PBEsol": -0.358, "LAK": -0.35, "HSE06": -0.375}, "equal_relaxation_times": {"r²SCAN": -0.452, "PBEsol": -0.453, "LAK": -0.444, "HSE06": -0.472}}, "transverse_magnetoresistance_at_100_T_nm_percent": {"r²SCAN": 0.027, "PBEsol": 0.027, "LAK": 0.027, "HSE06": 0.028}}, "structure_in_r²SCAN": {"conventional_cell": {"lengths_A": [7.3853, 9.998, 6.8015], "angles_deg": [90.0, 90.0, 90.0]}, "primitive_vectors_A": [[7.3853, 0.0, 0.0], [0.0, 9.998, 0.0], [0.0, 0.0, 6.8015]], "fractional_sites": [["La", 0.0666, 0.25, 0.139], ["La", 0.4334, 0.75, 0.639], ["La", 0.9334, 0.75, 0.861], ["La", 0.5666, 0.25, 0.361], ["La", 0.1629, 0.0685, 0.6733], ["La", 0.3371, 0.9315, 0.1733], ["La", 0.8371, 0.5685, 0.3267], ["La", 0.6629, 0.4315, 0.8267], ["La", 0.8371, 0.9315, 0.3267], ["La", 0.6629, 0.0685, 0.8267], ["La", 0.1629, 0.4315, 0.6733], ["La", 0.3371, 0.5685, 0.1733], ["Os", 0.3888, 0.25, 0.9519], ["Os", 0.1112, 0.75, 0.4519], ["Os", 0.6112, 0.75, 0.0481], ["Os", 0.8888, 0.25, 0.5481]]}, "notes_on_the_results": {"doubts": ["In HSE06 the program warned of a possible lower state, with a gap or unpaired spins, though true metals can get that warning too. None was searched for.", "In r²SCAN its bands' parts of the mean Hall coefficient for equal paths nearly cancel, so unequal scattering could change even its sign.", "In r²SCAN, HSE06 and r²SCAN with spin–orbit coupling the Hall tensor's terms change sharply with energy, which our row of energies may not resolve, so at 295 K it may be 10% off or more."]}, "run_times": ["relaxation of the crystal in our DFT code, with no result as it ran out of memory: 959 s on 32 vCPUs (Intel Xeon).", "r²SCAN relaxation of the crystal, with a search for lower electronic states, in our DFT code (16 atoms): 191 s on one H100.", "r²SCAN Fermi sheets at 295 K, with their orbits in a magnetic field, in our DFT code, in which at least one calculation stopped for want of memory: 2,857 s on 16 vCPUs (Intel Xeon).", "r²SCAN Fermi sheets at 295 K, with their orbits in a magnetic field, in our DFT code (16 atoms): 338 s on 16 vCPUs (Intel Xeon).", "r²SCAN Fermi sheets at 0 K, with their orbits in a magnetic field, in our DFT code, 2 runs (16 atoms): 151 to 626 s each on 16 vCPUs (AMD EPYC, Intel Xeon).", "PBEsol Fermi sheets at 295 K, with their orbits in a magnetic field, in our DFT code, in which at least one calculation stopped for want of memory: 553 s on 16 vCPUs (Intel Xeon).", "PBEsol Fermi sheets at 295 K, with their orbits in a magnetic field, in our DFT code (16 atoms): 271 s on 16 vCPUs (AMD EPYC).", "LAK Fermi sheets at 295 K, with their orbits in a magnetic field, in our DFT code, in which at least one calculation stopped for want of memory: 623 s on 16 vCPUs (Intel Xeon).", "LAK Fermi sheets at 295 K, with their orbits in a magnetic field, in our DFT code (16 atoms): 490 s on 16 vCPUs (Intel Xeon).", "HSE06 Fermi sheets at 295 K, with their orbits in a magnetic field, in our DFT code, in which at least one calculation stopped for want of memory: 892 s on 16 vCPUs (Intel Xeon).", "HSE06 Fermi sheets at 295 K, with their orbits in a magnetic field, in our DFT code (16 atoms): 379 s on 16 vCPUs (Intel Xeon).", "r²SCAN with spin–orbit coupling Fermi sheets at 295 K, with their orbits in a magnetic field, in our DFT code, in which at least one calculation stopped for want of memory: 471 s on 16 vCPUs (Intel Xeon).", "r²SCAN with spin–orbit coupling Fermi sheets at 295 K, with their orbits in a magnetic field, in our DFT code (16 atoms): 394 s on 16 vCPUs (Intel Xeon).", "r²SCAN with spin–orbit coupling Fermi sheets at 0 K, with their orbits in a magnetic field, in our DFT code, in which at least one calculation stopped for want of memory: 874 s on 16 vCPUs (Intel Xeon).", "r²SCAN with spin–orbit coupling Fermi sheets at 0 K, with their orbits in a magnetic field, in our DFT code (16 atoms): 381 s on 32 vCPUs (Intel Xeon).", "r²SCAN Fermi sheets at 295 K, for the sum over their triangles, in our DFT code (16 atoms): 1,606 s on 16 vCPUs (AMD EPYC).", "PBEsol Fermi sheets at 295 K, for the sum over their triangles, in our DFT code (16 atoms): 2,632 s on 16 vCPUs (Intel Xeon 6975P-C).", "LAK Fermi sheets at 295 K, for the sum over their triangles, in our DFT code, 2 runs (16 atoms): 2,312 to 7,261 s each on 16 vCPUs (Intel Xeon).", "HSE06 Fermi sheets at 295 K, for the sum over their triangles, in our DFT code (16 atoms): 4,182 s on 16 vCPUs (AMD EPYC 9755).", "r²SCAN with spin–orbit coupling Fermi sheets at 295 K, for the sum over their triangles, in our DFT code, in which at least one calculation stopped for want of memory: 268 s on 16 vCPUs (AMD EPYC).", "r²SCAN with spin–orbit coupling Fermi sheets at 295 K, for the sum over their triangles, in our DFT code (16 atoms): 1,543 s on 32 vCPUs (AMD EPYC)."]}